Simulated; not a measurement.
{"material": "amorphous Mg₂Ta₂O₇ on GaN", "family": "amorphous insulators on GaN and silicon carbide", "design": {"channel": "GaN", "host": "Mg", "guest": "Ta", "share": 0.5, "nitrogen": 0}, "what": "band alignment of amorphous Mg₂Ta₂O₇ on GaN(0001)", "method": "The line-up is the mean of 10 stacks in r²SCAN, and the insulator's edges are the median of 6 vibrating cells in dielectric-dependent PBE0. All were quenched with the learned potential PET-MAD. The channel's edges are HSE06's, with spin–orbit coupling. The code is our DFT code, but for the channel's lattice and spin–orbit shift and the permittivity, which are VASP's. The interfaces are abrupt, with no interlayer. A stack has a gap if r²SCAN gives it over 0.3 eV at its one k-point. The others are averaged in, and the barriers are unsound if they are the majority. The optical permittivity is from r²SCAN in VASP.", "check_against_measurements": {"summary": "Barriers for holes were compared with 18 photoemission values from three groups, mostly of simple oxides on GaN. A change of insulator within one group's values was 0.63 eV off, against 1.03 eV for predicting no change, but among the metal oxides alone it was hardly better than predicting no change. Barriers for electrons failed the same check (1.6 eV off, no better than no change), and oxynitrides, the interface's own dipole and the other properties are unchecked.", "properties": {"barrier for holes": {"bar": "missed, with an error in a change of 0.63 eV, where 0.5 was allowed and predicting no change gives 1.03", "least_change_taken_as_resolved": "0.65 eV"}}, "failed": {"barrier for electrons": "an error in a change of 1.63 eV, against a bar of 0.50 and 1.60 for predicting no change"}}, "known_limit": "Against 12 measured cases on GaN and SiC, ten of this method's conduction edges were within about 0.8 eV, as often high as low. MgO's was about 3 eV too low, and that of an oxide of Al and Ti 1.5 eV too high. So a change in the barrier for electrons between insulators was no better than predicting none.", "caveats": ["By our own rule, a cell is partly crystallised if its cations' strongest Bragg peak is over half a perfect crystal's. Glassy ones have 0.15 to 0.4 of it, and some lie between.", "The hybrid's gaps of these glasses can miss those of real films by about 2 eV either way. Silica's is 9.9 eV against a measured 8.9 (Afanas'ev and Stesmans, 2000), and MgO's barriers on GaN are 2.3 eV for holes and 0.1 for electrons, against a measured 1.2 and 2.8 (Supardan and colleagues, 2019)."], "against_photoemission": "This very pair wasn't compared. In the check's MgO on GaN, the insulator's conduction edge over the channel's valence edge is 2.91 eV below one group's measured value, and the barrier for holes is 1.12 eV above one group's measured value. In the check's Ta₂O₅ on GaN, the insulator's conduction edge over the channel's valence edge is 0.78 eV above one group's measured value, and the barrier for holes is 0.44 eV above one group's measured value. This design may miss by another amount.", "percent_of_stacks_with_a_gap": 100.0, "channel_gap_ev": 3.154, "values": {"electron_barrier_ev": 1.665, "hole_barrier_ev": 1.474, "insulator_gap_ev": 6.292, "density_g_cm3": 5.993, "optical_permittivity": 3.487}, "standard_errors_of_sampling": {"electron_barrier_ev": 0.119, "hole_barrier_ev": 0.118, "insulator_gap_ev": 0.08, "density_g_cm3": 0.041, "optical_permittivity": 0.016}, "partly_crystallised_but_counted_with_the_rest": {"stacks": "0 of 10", "cells_of_the_glass": "0 of 6"}, "definitions": "The barrier for holes is the channel's valence edge less the insulator's, and that for electrons is the insulator's conduction edge less the channel's. By our own rule, the glass's valence edge passes over one filled level for every 20 anions, which in oxides usually puts it 0.2 to 0.7 eV under the highest, and with nitrogen can put it further. Its conduction edge passes over up to as many empty levels that are spread over fewer than ten atoms.", "run_times": ["r²SCAN and HSE06 on the channel's crystal in our DFT code (4 atoms): 11 s on 16 vCPUs (Intel Xeon).", "melt, quench and vibrations of the glass with PET-MAD, 6 runs (110 atoms): 1,496 to 3,610 s each on 4 vCPUs (AMD EPYC).", "r²SCAN relaxation of the glass in our DFT code, 6 runs (110 atoms): 138 to 618 s each on 16 vCPUs (AMD EPYC, Intel Xeon).", "levels of the glass in our DFT code, once with HSE06 and twice with dielectric-dependent PBE0, 6 runs (110 atoms): 251 to 332 s each on 16 vCPUs (AMD EPYC).", "melt and quench of the insulator on the channel with PET-MAD, 10 runs (287 atoms): 865 to 2,261 s each on 16 vCPUs (AMD EPYC, Intel Xeon).", "r²SCAN relaxation of the stack in our DFT code, 10 runs (377 atoms): 308 to 998 s each on 16 vCPUs (AMD EPYC, Intel Xeon)."]}